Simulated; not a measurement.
{"formula": "Ba3Al2HfO8", "space_group": "P-3m1", "property": "band gap under pressure", "method": {"name": "r²SCAN, from cells of slightly less and more volume with the shape and atoms relaxed, at 0 K", "program": "dft", "known_error": "In our tests of r²SCAN on nine mostly stiff crystals without moments, the gap's dE/d ln V was on average 1.0 eV from the measured one and its dE/dP 7 meV per GPa, though a soft crystal's error per GPa can be many times that."}, "notes": ["The slopes leave out spin–orbit coupling, which can change them.", "The remaining notes are on the crystal's structure and ground state.", "The gap in r²SCAN is typically 20 to 30% too narrow, by our tests."], "structure": {"cell": {"a": 5.749, "c": 7.408}, "sites": [["Ba", "1a", 0, 0, 0], ["Ba", "2d", "1/3", "2/3", 0.3196], ["Al", "2d", "1/3", "2/3", 0.7648], ["Hf", "1b", 0, 0, 0.5], ["O", "2d", "1/3", "2/3", 0.9946], ["O", "6i", 0.1688, 0.8312, 0.6674]], "relaxed_in": "r²SCAN", "starting_structure": "a calculated one from the Alexandria database"}, "values": {"gap_slope_with_pressure_meV_per_GPa": 28.6, "gap_slope_with_log_volume_eV": -3.21, "least_direct_gap_slope_with_log_volume_eV": -2.79, "hydrostatic_bulk_modulus_GPa": 112}, "ground_state": {"method": "r²SCAN", "program": "dft", "energy_above_hull_meV_per_atom": 50, "band_gap_eV": 4.61, "band_gap_with_spin_orbit_eV": 4.58, "magnetic_order": "none"}, "notes_on_the_results": {"notes": ["With 2% less and more volume (steps of 0.02 in ln V), and the shape and atoms relaxed, the pressure changes by +2.33 and −2.15 GPa, which is a bulk modulus of 112 GPa. Each 1% of volume changes a by 0.33% and c by 0.35%.", "The r²SCAN gap changes by +63 meV when squeezed and by −65 meV when stretched, so dE/d ln V is −3.21 eV and dE/dP is 28.6 meV per GPa.", "The least direct gap changes by +55 meV when squeezed and by −57 meV when stretched, so its dE/d ln V is −2.79 eV and its dE/dP is 24.9 meV per GPa."]}, "run_times": {"this_property": ["r²SCAN relaxation in a fixed cell, 5 runs (14 atoms, 240 k-points): from 8 s (2 steps) to 15 s (5 steps) on 16 vCPUs (AMD EPYC), summing to 54 s.", "r²SCAN single point with band energies, 3 runs (14 atoms, 48 k-points, bands at 36 k-points): 13 to 15 s each on 4 vCPUs (AMD EPYC), summing to 41 s.", "Together these used 17 vCPU-minutes."]}}